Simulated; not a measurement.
{"formula": "SrCr2(SeO3)4", "space_group": "P2/m", "property": "relaxed structure and formation energy", "method": {"name": "r²SCAN+U (U = 1 eV on Cr)", "program": "dft", "known_error": "On oxides and halides with a U in our tests, it missed measured formation enthalpies by 0.03 eV per atom and volumes by 1% on average. Its competing phases and elements may have used any of our builds. Put on one zero, their energies agreed within 0.13 meV per atom in nine of ten, but about one magnetic run in fifty ended in another state."}, "notes": ["A learned potential took the relaxation's first steps, and DFT finished it. No distortion of lower symmetry was looked for, except any that an order of spins or orbitals brings, so the crystal may be unstable against one.", "The hull is built from a list of measured and predicted phases of these elements, in the same method. Most of those were relaxed by a learned potential and then loosely by DFT, which in a few left the potential's cell as it was.", "The energies of the metals with a U, and of O₂, F₂ and Cl₂, each have a shift that is fitted to measured formation enthalpies.", "A label such as Cr1 counts that element's sites, in the structure's order.", "The formation energy is relative to fcc Sr (ferromagnetic in r²SCAN, unlike the real metal; the moments lower that metal by about 8 meV per Sr atom), Cr's fitted energy, trigonal Se and O₂'s fitted energy.", "Our list of phases has no other structure of this formula, so none was compared.", "Its gap is called direct or indirect in the zone of the magnetic cell, which is twice as large as the crystal's primitive cell and folds its bands.", "In our tests on oxides, the gap in r²SCAN with a U missed measured ones by 0.5 eV on average, and was about as often too wide as too narrow.", "r²SCAN+U can choose the wrong magnetic order, or give one to a crystal that really has none."], "caution": "Some of these results are doubtful; see the notes after them.", "structure": {"cell": {"a": 7.035, "b": 5.348, "c": 7.095, "beta": 91.46}, "sites": [["Sr", "1a", 0, 0, 0], ["Cr", "1c", 0, 0, 0.5], ["Cr", "1e", 0.5, 0.5, 0], ["Se", "2m", 0.4139, 0, 0.7778], ["Se", "2n", 0.2095, 0.5, 0.3951], ["O", "2m", 0.2705, 0, 0.5836], ["O", "2n", 0.4002, 0.5, 0.2577], ["O", "4o", 0.0726, 0.2555, 0.3087], ["O", "4o", 0.3184, 0.236, 0.912]], "relaxed_in": "r²SCAN+U (U = 1 eV on Cr)", "before_relaxation": {"source": "a guess, made by putting other elements into another crystal's structure, and relaxing or resizing it with learned potentials", "space_group": "P2/m", "cell": {"a": 7.054, "b": 5.322, "c": 7.115, "beta": 91.45}, "sites": [["Sr", "1a", 0, 0, 0], ["Cr", "1c", 0, 0, 0.5], ["Cr", "1e", 0.5, 0.5, 0], ["Se", "2m", 0.414, 0, 0.7762], ["Se", "2n", 0.2092, 0.5, 0.3945], ["O", "2m", 0.27, 0, 0.5822], ["O", "2n", 0.3996, 0.5, 0.2561], ["O", "4o", 0.0708, 0.2555, 0.3087], ["O", "4o", 0.3188, 0.2367, 0.9115]]}}, "values": {"formation_energy_eV_per_atom": -1.635, "energy_above_hull_meV_per_atom": 0, "band_gap_eV": 3.26, "gap_is_direct": false, "least_direct_gap_eV": 3.31, "density_g_per_cm3": 4.35, "volume_Å3_per_atom": 14.05, "magnetic_order": "antiferromagnetic", "kind_of_order_is_decided_in_this_method": true, "net_moment_μB_per_formula_unit": 0.0, "dimensions_of_bonding": 3, "is_polar": false, "nearest_neighbours_Å": {"Se–O": 1.68, "Cr–O": 1.97, "Sr–O": 2.62}, "neighbours": {"Sr": "8 O (4 at 2.62 and 4 at 2.66 Å) [distorted SrO₈ cube]", "Cr1 and Cr2": "6 O at 1.97 to 2.00 Å [CrO₆ octahedron, angles 86 to 94°]", "Se1 and Se2": "3 O at 1.68 to 1.73 Å [SeO₃ trigonal pyramid]", "O1 and O2": "1 Se at 1.68 to 1.69 Å and 1 Cr at 1.97 to 1.98 Å (Se–O–Cr 143 to 148°)", "O3 and O4": "1 Se at 1.73 Å, 1 Cr at 1.99 to 2.00 Å (Se–O–Cr 115 to 116°) and 1 Sr at 2.62 to 2.66 Å"}, "shortest_distances_of_other_pairs_Å": {"Sr–Cr": 3.55}, "lowest_mixture_of_other_formulas": [{"formula": "Sr3Cr2(SeO3)6", "space_group": "R-3c", "share_of_atoms": 0.509, "formation_energy_eV_per_atom": -1.834, "structure_is_by_analogy": true}, {"formula": "Cr2(SeO3)3", "space_group": "P6_3/m", "share_of_atoms": 0.491, "formation_energy_eV_per_atom": -1.418, "structure_is_by_analogy": true}], "energy_above_that_mixture_meV_per_atom": -6}, "notes_on_the_results": {"notes": ["Through its 8 O, Sr shares edges with 2 Cr and 2 Se, and corners with 4 Cr and 4 Se. Through its 6 O, Cr1 shares edges with 2 Sr, and corners with 6 Se. Through its 6 O, Cr2 shares corners with 4 Sr and 6 Se. Through its 3 O, Se1 shares an edge with 1 Sr, and corners with 3 Cr. Through its 3 O, Se2 shares corners with 2 Sr and 3 Cr.", "The relaxed crystal is itself among the listed phases, one built by analogy with a form of SrFe₂Se₄O₁₂.", "In rougher runs, whose k-points may differ, another magnetic order lies only 1.8 meV per Cr above the one that is given, and has a gap in r²SCAN+U that is about 0.4 eV narrower.", "Occupations of the d shells' natural orbitals, out of 1 for each spin, with U = 1 eV on Cr: Cr1, majority 0.98 × 2, 0.97, 0.30 × 2 and minority 0.23 × 2, 0.10, 0.09, 0.07; Cr2, majority 0.98 × 2, 0.97, 0.29 × 2 and minority 0.23 × 2, 0.10, 0.09, 0.06."]}, "run_times": {"relaxation_and_ground_state": ["The learned potential PET-OMat, first guess at the structure, which DFT may not use (19 atoms): 11 s on 4 vCPUs (AMD EPYC).", "r²SCAN+U single point, 6 runs (19 atoms, 48 k-points): from 16 s (light settings) to 25 s (spin-polarised) on 4 vCPUs (AMD EPYC), summing to 1.9 min.", "r²SCAN+U single point, 13 runs (spin-polarised): from 11 s (38 atoms, 24 k-points, light settings) to 78 s (38 atoms, 96 k-points) on 16 vCPUs (AMD EPYC), summing to 5.1 min.", "r²SCAN+U relaxation (19 atoms, 48 k-points, spin-polarised, 7 steps): 17 s on 16 vCPUs (AMD EPYC).", "r²SCAN+U single point with band energies, 3 runs (38 atoms, 96 k-points, spin-polarised): from 89 s (bands at 17 k-points) to 2.3 min (bands at 64 k-points) on 16 vCPUs (AMD EPYC), summing to 6.0 min.", "Together these used 3.2 vCPU-hours."]}}